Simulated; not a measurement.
{"formula": "PbCd5Cl12", "space_group": "C2/m", "property": "electric field gradients and quadrupole couplings", "method": {"name": "r²SCAN+rVV10", "program": "dft", "known_error": "In our tests on 74 crystals, 83 quadrupole couplings of various elements lay typically 10% from the measured ones, and within 25% four times in five, though small ones can be far off."}, "notes": ["The gradients are for atoms at rest. Vzz is the tensor's principal value of largest size. A coupling is the size of eQVzz/h, for the isotope's tabulated quadrupole moment Q (Stone, IAEA, INDC(NDS)-0833, 2021). A site's number counts its element's sites in the structure's order.", "Spin–orbit coupling is left out, which can move the gradients at and beside Pb. In our tests it moved some heavy elements' by next to nothing, and Bi's in Bi₂Se₃ by over half.", "We haven't compared a gradient at Pb with measurement, so the known error doesn't cover it.", "The remaining notes are on the crystal's structure and ground state.", "Without spin–orbit coupling, the gap in r²SCAN+rVV10 of a halide of Tl or Pb is typically about 10% too narrow."], "structure": {"cell": {"a": 6.765, "b": 11.716, "c": 11.828, "beta": 100.99}, "sites": [["Pb", "2a", 0, 0, 0], ["Cd", "2d", 0, 0.5, 0.5], ["Cd", "4g", 0, 0.3333, 0], ["Cd", "4h", 0, 0.1663, 0.5], ["Cl", "4i", 0.125, 0, 0.3778], ["Cl", "4i", 0.3188, 0, 0.8706], ["Cl", "8j", 0.1273, 0.3338, 0.3806], ["Cl", "8j", 0.2242, 0.181, 0.1295]], "relaxed_in": "r²SCAN+rVV10", "starting_structure": "a calculated one from the Alexandria database"}, "values": {"sites": {"Pb": {"Vzz_1e21_V_per_m2": 8.4, "asymmetry": 0.01}, "Cd1": {"Vzz_1e21_V_per_m2": 3.04, "asymmetry": 0.33}, "Cd2": {"Vzz_1e21_V_per_m2": 0.47, "asymmetry": 0.05}, "Cd3": {"Vzz_1e21_V_per_m2": 2.95, "asymmetry": 0.2}, "Cl1": {"Vzz_1e21_V_per_m2": -3.5, "asymmetry": 0.04, "Vzz_axis": "at 59° to its shortest bond (to Cd)", "isotope": "35Cl", "quadrupole_coupling_size_MHz": 6.92, "highest_NQR_line_MHz": 3.46}, "Cl2": {"Vzz_1e21_V_per_m2": 2.81, "asymmetry": 0.51, "Vzz_axis": "along b", "isotope": "35Cl", "quadrupole_coupling_size_MHz": 5.54, "highest_NQR_line_MHz": 2.89}, "Cl3": {"Vzz_1e21_V_per_m2": -4.26, "asymmetry": 0.03, "Vzz_axis": "at 59° to its shortest bond (to Cd)", "isotope": "35Cl", "quadrupole_coupling_size_MHz": 8.41, "highest_NQR_line_MHz": 4.21}, "Cl4": {"Vzz_1e21_V_per_m2": 2.78, "asymmetry": 0.51, "Vzz_axis": "at 42° to its shortest bond (to Cd)", "isotope": "35Cl", "quadrupole_coupling_size_MHz": 5.5, "highest_NQR_line_MHz": 2.87}}}, "ground_state": {"method": "r²SCAN+rVV10", "program": "dft", "energy_above_hull_meV_per_atom": 25, "magnetic_order": "none"}, "notes_on_the_results": {"notes": ["By Löwdin's projections, Cl1's p orbital along the axis of Vzz holds 1.91 electrons, and the two across it 1.87 each on average; Cl2's p orbital along the axis of Vzz holds 1.86 electrons, and the two across it 1.86 each on average; Cl3's p orbital along the axis of Vzz holds 1.91 electrons, and the two across it 1.87 each on average. These counts move charge from anions to cations, so they compare only between sites with like neighbours, and to about 0.03 electron. In our tests an imbalance of under 0.2 electron followed the gradient poorly."]}, "run_times": {"this_property": ["r²SCAN+rVV10 single point with electric field gradients (18 atoms, 108 k-points): 15 s on 16 vCPUs (Intel Xeon).", "r²SCAN+rVV10 single point (18 atoms, 108 k-points): 13 s on 16 vCPUs (AMD EPYC).", "Together these used 7.5 vCPU-minutes."]}}